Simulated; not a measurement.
{"formula": "SrIn2As2", "space_group": "P6_3/mmc", "property": "the elastic constants, and the bulk, shear and Young's moduli, in a hybrid", "method": {"name": "small strains in a hybrid, starting from the crystal as relaxed in r²SCAN0", "program": "dft", "run_in": "r²SCAN0", "as_run": ["The DFT code strained the relaxed crystal in r²SCAN0. Its stresses aren't corrected for its coarse k-mesh, since r²SCAN's gap is so narrow that a strain may close it."], "in_general": "The crystal is strained slightly along each independent direction, in the hybrid that relaxed it and its own magnetic order. Each cell's atoms are relaxed on a coarse k-mesh, and r²SCAN's change of stress on a fine one corrects for that, except in a magnetic or correlated insulator, or where a strain nearly closes r²SCAN's gap. The moduli are Hill's means at 0 K. The DFT code relaxes the crystal and each strained cell's atoms, and gives the stresses. Our own scripts combine them and fit the constants."}, "caution": "Some of these results are doubtful; see the notes after them.", "values": {"bulk_modulus_in_GPa": 54, "shear_modulus_in_GPa": 36, "Young's_modulus_in_GPa": 89}, "structure": {"cell": {"a": 4.225, "c": 18.161}, "sites": [["Sr", "2a", 0, 0, 0], ["In", "4f", "1/3", "2/3", 0.1735], ["As", "4f", "1/3", "2/3", 0.6095]], "relaxed_in": "r²SCAN0", "starting_structure": "a calculated one from the Materials Project"}, "notes_on_the_results": {"notes": ["The DFT code strained the relaxed crystal in r²SCAN0. Its stresses aren't corrected for its coarse k-mesh, since r²SCAN's gap is so narrow that a strain may close it.", "Elastic constants in GPa (atoms relaxed under strains of about 1%, x along a and y in the plane of a and b): C₁₁ = 106, C₁₂ = 29.8, C₁₃ = 29.0, C₃₃ = 103, C₄₄ = 34.1.", "A polycrystal, by Hill's mean: bulk modulus 54.4 GPa, shear modulus 36.2 GPa, Young's modulus 89.0 GPa, Poisson's ratio 0.23."]}, "run_times": {"this_calculation": ["r²SCAN0 relaxation in a fixed cell for the elastic constants, 5 runs (10 atoms, 50 k-points): from 37 s (4 steps) to 1.7 min (5 steps) on 16 vCPUs, summing to 5.4 min."]}}